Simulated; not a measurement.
{"step": "CCHCHCC* → CCHCHC* + C*", "face": "Ru(0001)", "about": "Part of a network of reactions for the thermal atomic layer deposition of Ru on itself. The slab was cut from the crystal at rev-vdW-DF2's lattice (a = 2.711, c = 4.276 Å), and is 6.4 Å thick, with its lowest 50% of atoms held. In rev-vdW-DF2's tests of this slab with Cl, CO and an adatom, a finer k-mesh than the energies' moved an energy of adsorption by up to 0.01 eV (0.5%), a wider cell (where the site was the same) by 0.01 eV (0.6%), and more held layers by 0.07 eV (3.3%), where the percentages are of those energies' mean size.", "method": "Plane-wave PAW DFT in our DFT code. rev-vdW-DF2 made the structures and vibrations, from starts that learned potentials proposed, and r²SCAN+rVV10, optB88-vdW and RPBE are single points on those structures. optB88-vdW is close kin to rev-vdW-DF2, so their agreement shows little, and RPBE has no dispersion, so it binds large fragments too weakly. A star marks what is adsorbed. Each fragment is alone in its cell on a clean face, where a film that grows is crowded and rough. Energies are electronic, with no zero-point energy unless they say so. The slab is Ru64, with its lowest 32 atoms held, in a cell of 1.02 nm² by 22.5 Å, with a dipole correction. Its k-mesh is 2×2 shifted for structures and 3×3 shifted for energies, which are extrapolated from a Gaussian smearing of 0.2 eV. Each energy had a search for lower electronic states. rev-vdW-DF2's also tested for a magnet, and the other methods have spin only where it found one. Wavenumbers are with the slab held still, so by the reduced mass the stretch of a bond to one of its atoms is too low, by up to about half where that atom is much the lighter. Reactants and products are each at their lowest found, and apart, from runs that aren't among those timed here. Atoms count as bonded within 1.22 times the sum of their covalent radii plus 0.1 Å, and hollows of different stacking aren't told apart.", "search": "The learned potential PET-MAD began 18 scans and 40 guesses with the bonds half made, and refined the lowest, which it also tried at 24 other places. Another learned potential climbed from 32 copies of the lowest tops. DFT tried 2 of the lowest paths, and a lower one may exist. Moves between sites and conformers are taken to be faster than the step. One calculator jumped between all these structures, which is the likely cause of any warning on its trajectory's energy.", "known_errors": ["Against 15 barriers of small molecules on Ru, Rh, Ir and NiAl, derived from measurements (three are those of functionals that match molecular beams, one of them RPBE), the mean absolute error was 0.41 eV (46% of the mean size) in rev-vdW-DF2, 0.50 (55%) in r²SCAN+rVV10, 0.35 (39%) in optB88-vdW and 0.16 (18%) in RPBE. On average rev-vdW-DF2 put the 7 from the gas 0.56 eV (77%) too low, the 5 splittings on the surface 0.29 eV (31%) too low and the 3 recombinations 0.28 eV (22%) too high. In rev-vdW-DF2, 29 differences between them of over 0.2 eV (0.87 on average) were 58% off, and 86% had the right sign. So rev-vdW-DF2 missed our pass mark (0.2 eV and 25%, with differences under 50% off and 85% right in sign). RPBE met it. Trends between faces are barely tested. No measured case had a halogen, a precursor or a large ligand, or was on Mo or a silicide.", "A random 162 steps were searched again on PET-MAD alone, about three times as hard and from another seed. In rev-vdW-DF2 its top was over 0.1 eV lower (about 14% of a typical barrier) in 24, and that much higher in 11. Only 10 of the lower ones were converged saddles that lead to the products, and those were at most 0.5 eV lower.", "As a test of the program alone, VASP made r²SCAN+rVV10 single points on the same structures for 1099 steps of smaller fragments without spin. Its barriers differed from our DFT code's by a mean 0.004 eV (0.6% of their mean size), and by at most 0.03."], "outcome": "The top is a saddle that was converged on DFT's forces, with a negative curvature along its mode. DFT relaxations from its two sides gave the structures before and after it. Those could stop at 0.05 eV/Å, so either may be a shelf and no true minimum.", "top_above_the_reactants_eV": {"rev-vdW-DF2": 1.1, "r²SCAN+rVV10": 1.14, "optB88-vdW": 1.15, "RPBE": 1.14, "range": "0.05 eV, 4% of their mean size (0.05 eV without RPBE)"}, "reaction_energy_eV": {"rev-vdW-DF2": -0.61, "r²SCAN+rVV10": -0.68, "optB88-vdW": -0.57, "RPBE": -0.56, "range": "0.12 eV, 20% of their mean size (0.11 eV without RPBE)", "signs": "agree"}, "rates": {"about": "By transition-state theory, at kT/h over the highest in free energy of the top and the two sides, with no tunnelling, diffusion or count of equivalent paths. Where two fragments meet, a constant is per site, and is to be multiplied by both coverages. The adsorbate's atoms vibrate harmonically on a rigid slab, with imaginary modes and those under 50 cm⁻¹ raised to that, which understates the entropy of what is loosely bound.", "°C": [200, 300, 400], "forward": {"rev-vdW-DF2_zero_point_change_to_the_top_eV": -0.07, "rev-vdW-DF2_prefactor_over_the_top_at_300_°C_per_s": "5.4e+12", "log10_rate_constant_per_s": {"rev-vdW-DF2": [1.7, 3.6, 5.0], "r²SCAN+rVV10": [1.3, 3.3, 4.7], "optB88-vdW": [1.1, 3.2, 4.7], "RPBE": [1.2, 3.3, 4.7], "range": [0.6, 0.4, 0.3], "range_without_RPBE": [0.6, 0.4, 0.3]}}, "backward": {"rev-vdW-DF2_zero_point_change_to_the_top_eV": -0.03, "rev-vdW-DF2_prefactor_over_the_top_at_300_°C_per_s": "1.0e+13", "log10_rate_constant_per_s": {"rev-vdW-DF2": [-4.9, -1.8, 0.5], "r²SCAN+rVV10": [-6.2, -2.8, -0.4], "optB88-vdW": [-5.0, -1.8, 0.4], "RPBE": [-4.9, -1.7, 0.5], "range": [1.3, 1.1, 0.9], "range_without_RPBE": [1.3, 1.0, 0.9]}}}, "in_rev-vdW-DF2": {"apart": {"CCHCHCC*": "C to 3 Ru (×2); C to 2 Ru; C to 1 Ru (×2)", "C*": "C to 3 Ru", "CCHCHC*": "C to 3 Ru (×2); C to 1 Ru (×2)"}, "along_the_path": {"before": {"eV_against_the_top_on_the_structures_mesh": -0.85, "parting_C1–C2_Å": 1.39, "bonded": "C to 3 Ru (×2); C to 2 Ru; C to 1 Ru (×2)"}, "top": {"eV_against_the_top_on_the_structures_mesh": 0.0, "parting_C1–C2_Å": 2.01, "bonded": "C to 3 Ru (×3); C to 1 Ru (×2)"}, "after": {"eV_against_the_top_on_the_structures_mesh": -1.46, "parting_C1–C2_Å": 2.96, "bonded": "C to 3 Ru (×3); C to 1 Ru (×2)"}}, "at_the_top": {"bonds_to_the_slab_Å": {"C1–Ru(s)": [1.85, 1.91, 2.29], "C2–Ru(s)": [2.01, 2.09, 2.1], "C3–Ru(s)": [2.38], "C5–Ru(s)": [2.33], "C7–Ru(s)": [1.98, 2.03, 2.09]}, "own_bonds_Å": {"C2–C3": 1.43, "C3–H4": 1.09, "C3–C5": 1.46, "C5–H6": 1.09, "C5–C7": 1.42}, "bader_charge_e": -1.37, "bader_charges_e": {"C1": -0.51, "C2": -0.4, "C3": -0.05, "H4": 0.08, "C5": -0.07, "H6": 0.07, "C7": -0.49}, "work_function_eV": {"clean": 5.3, "with_it": 4.95}, "d_band_centre_of_the_bonded_atoms_when_clean_eV": -1.46, "largest_move_of_a_slab_atom_Å": 0.23, "wavenumbers_cm-1": "273i 203 262 267 356 421 488 491 499 540 589 737 745 816 986 1120 1167 1264 1338 3060 3078", "structure_Å": "C1 0.00 0.00 1.24; C2 -0.37 1.97 1.42; C3 -1.51 2.02 2.28; H4 -1.73 1.28 3.05; C5 -2.21 3.29 2.21; H6 -2.97 3.56 2.96; C7 -1.64 4.22 1.30; Ru(s) -0.37 -1.41 0.09; Ru(s) -1.73 1.01 0.13; Ru(s) 1.11 1.14 0.19; Ru(s) -0.24 3.44 0.05; Ru(s) -3.07 3.35 0.05; Ru(s) -1.68 5.80 0.11"}}, "run_times": ["a search for a fragment's poses with the learned potential PET-MAD (71 atoms): 574 s on 16 vCPUs (AMD EPYC).", "a search for a step's saddles with the learned potential PET-MAD (71 atoms): 517 s on 16 vCPUs (AMD EPYC).", "rev-vdW-DF2 search for a saddle and its ends in our DFT code, with the learned potential PET-MAD choosing the steps (71 atoms): 359 s on 16 vCPUs (AMD EPYC).", "rev-vdW-DF2 relaxation of a slab in our DFT code (64 atoms): 29 s on 16 vCPUs (AMD EPYC).", "rev-vdW-DF2 single point on a slab in our DFT code, with a search for lower electronic states, 3 runs (64 to 71 atoms): 16 to 331 s each on 16 vCPUs (AMD EPYC).", "r²SCAN+rVV10 single point on a slab in our DFT code, with a search for lower electronic states, 2 runs (64 to 71 atoms): 130 to 197 s each on 16 vCPUs (AMD EPYC).", "optB88-vdW single point on a slab in our DFT code, with a search for lower electronic states, 2 runs (64 to 71 atoms): 32 to 74 s each on 16 vCPUs (AMD EPYC).", "RPBE single point on a slab in our DFT code, with a search for lower electronic states, 2 runs (64 to 71 atoms): 24 to 49 s each on 16 vCPUs (AMD EPYC).", "searches for saddles and their ends with a learned potential, and not DFT (71 atoms): 14 s on one shared H100.", "rev-vdW-DF2 force constants of an adsorbate by finite differences in our DFT code, 2 runs (71 atoms): 363 to 804 s each on 16 vCPUs (AMD EPYC, Intel Xeon)."]}